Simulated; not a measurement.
{"formula": "CaCuGeO4·H2O", "space_group": "P2_1/c", "property": "electric field gradients and quadrupole couplings", "method": {"name": "r²SCAN+U (U = 3 eV on Cu)", "program": "dft", "known_error": "In our tests on 74 crystals, none a known magnet or with a U, 83 quadrupole couplings lay typically 10% from the measured ones, but small ones can be far off, and in four salts with nearly degenerate d orbitals Fe's Mössbauer splittings were mostly 1.6 to 3 times too large."}, "notes": ["The gradients are for atoms at rest. Vzz is the tensor's principal value of largest size. A coupling is the size of eQVzz/h, for the isotope's tabulated quadrupole moment Q (Stone, IAEA, INDC(NDS)-0833, 2021). A site's number counts its element's sites in the structure's order.", "The gradients are those of the magnetic state, whose order, uneven filling of the orbitals or slight distortion can give a site a gradient or an asymmetry that the structure's symmetry forbids. Where it makes a site's atoms differ, the largest is given. An NQR line leaves out the hyperfine field of that order, which would split it.", "Our tests had no ²H. Where water or a CH₃, NH₃ or NH₄ group turns, a measured coupling is an average, and can be far smaller.", "The remaining notes are on the crystal's structure and ground state.", "In our tests on ten oxides and oxychlorides of divalent Cu, the gap in r²SCAN with a U missed measured ones by 0.4 eV on average, and was from 1.0 too narrow to 0.4 too wide.", "r²SCAN+U can choose the wrong magnetic order, or give one to a crystal that really has none."], "caution": "Some of these results are doubtful; see the notes after them.", "values": {"sites": {"Ca": {"Vzz_1e21_V_per_m2": 1.51, "asymmetry": 0.46, "isotope": "43Ca", "quadrupole_coupling_size_MHz": 1.49, "highest_NQR_line_MHz": 0.312}, "Cu1": {"Vzz_1e21_V_per_m2": -7.92, "asymmetry": 0.25, "Vzz_axis": "at 90° to its shortest bond (to O)", "isotope": "63Cu", "quadrupole_coupling_size_MHz": 42.1, "highest_NQR_line_MHz": 21.3}, "Cu2": {"Vzz_1e21_V_per_m2": -7.51, "asymmetry": 0.43, "Vzz_axis": "at 89° to its shortest bond (to O)", "isotope": "63Cu", "quadrupole_coupling_size_MHz": 40.0, "highest_NQR_line_MHz": 20.6}, "Ge": {"Vzz_1e21_V_per_m2": 4.61, "asymmetry": 0.69, "isotope": "73Ge", "quadrupole_coupling_size_MHz": 21.8, "highest_NQR_line_MHz": 3.49}, "O1": {"Vzz_1e21_V_per_m2": -11.6, "asymmetry": 0.88, "isotope": "17O", "quadrupole_coupling_size_MHz": 7.21, "highest_NQR_line_MHz": 1.94}, "O2": {"Vzz_1e21_V_per_m2": 8.03, "asymmetry": 0.44, "isotope": "17O", "quadrupole_coupling_size_MHz": 4.97, "highest_NQR_line_MHz": 1.44}, "O3": {"Vzz_1e21_V_per_m2": -9.57, "asymmetry": 0.61, "isotope": "17O", "quadrupole_coupling_size_MHz": 5.92, "highest_NQR_line_MHz": 1.67}, "O4": {"Vzz_1e21_V_per_m2": 8.76, "asymmetry": 0.53, "isotope": "17O", "quadrupole_coupling_size_MHz": 5.42, "highest_NQR_line_MHz": 1.55}, "O5": {"Vzz_1e21_V_per_m2": 8.66, "asymmetry": 0.33, "isotope": "17O", "quadrupole_coupling_size_MHz": 5.36, "highest_NQR_line_MHz": 1.58}, "H1": {"Vzz_1e21_V_per_m2": 3.21, "asymmetry": 0.13, "isotope": "2H", "quadrupole_coupling_size_MHz": 0.222, "highest_NQR_line_MHz": 0.173}, "H2": {"Vzz_1e21_V_per_m2": 2.36, "asymmetry": 0.15, "isotope": "2H", "quadrupole_coupling_size_MHz": 0.163, "highest_NQR_line_MHz": 0.128}}}, "structure": {"cell": {"a": 5.135, "b": 16.141, "c": 5.492, "beta": 102.71}, "sites": [["Ca", "4e", 0.1498, 0.1773, 0.3408], ["Cu", "2a", 0, 0, 0], ["Cu", "2d", 0.5, 0, 0.5], ["Ge", "4e", 0.4837, 0.1119, 0.9652], ["O", "4e", 0.1397, 0.7083, 0.8729], ["O", "4e", 0.1658, 0.6056, 0.4721], ["O", "4e", 0.3402, 0.0499, 0.1726], ["O", "4e", 0.3373, 0.0861, 0.6559], ["O", "4e", 0.3987, 0.2117, 0.0413], ["H", "4e", 0.138, 0.6678, 0.7383], ["H", "4e", 0.3205, 0.736, 0.907]], "relaxed_in": "r²SCAN+U (U = 3 eV on Cu)", "starting_structure": "a calculated one from the Materials Project"}, "ground_state": {"method": "r²SCAN+U", "program": "dft", "energy_above_hull_meV_per_atom": 0, "magnetic_order": "antiferromagnetic"}, "notes_on_the_results": {"notes": ["By Löwdin's projections, Cu1's d orbitals hold 9.28 electrons, and dxy + dx²−y² − (dxz + dyz)/2 − dz² is −0.62, with z along the axis of Vzz; Cu2's d orbitals hold 9.27 electrons, and dxy + dx²−y² − (dxz + dyz)/2 − dz² is −0.62, with z along the axis of Vzz. These counts move charge from anions to cations, so they compare only between sites with like neighbours, and to about 0.03 electron. A positive imbalance makes Vzz more positive, but uneven p orbitals, which aren't counted, often outweigh it.", "Where the asymmetry is near 1, Vzz's sign and axis say little.", "The remaining notes are on the crystal's structure and ground state.", "The electrons with a U may settle in several states, and this is the lowest that a search found in this cell."]}, "run_times": {"this_property": ["r²SCAN+U single point with electric field gradients (80 atoms, 48 k-points, spin-polarised): 3.4 min on 16 vCPUs (AMD EPYC).", "r²SCAN+U single point (80 atoms, 48 k-points, spin-polarised): 4.6 min on 16 vCPUs (AMD EPYC).", "Together these used 2.1 vCPU-hours."]}}